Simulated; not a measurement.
{"formula": "YV2B6", "space_group": "P6/mmm", "property": "electric field gradients and quadrupole couplings", "method": {"name": "r²SCAN", "program": "dft", "known_error": "In our tests on 74 crystals, none a known magnet or with a U, 83 quadrupole couplings lay typically 10% from the measured ones, but small ones can be far off, and in four salts with nearly degenerate d orbitals Fe's Mössbauer splittings were mostly 1.6 to 3 times too large."}, "notes": ["The gradients are for atoms at rest. Vzz is the tensor's principal value of largest size. A coupling is the size of eQVzz/h, for the isotope's tabulated quadrupole moment Q (Stone, IAEA, INDC(NDS)-0833, 2021).", "The gradients are those of the magnetic state, whose order, uneven filling of the orbitals or slight distortion can give a site a gradient or an asymmetry that the structure's symmetry forbids. Where it makes a site's atoms differ, the largest is given. An NQR line leaves out the hyperfine field of that order, which would split it."], "caution": "Some of these results are doubtful; see the notes after them.", "values": {"sites": {"Y": {"Vzz_1e21_V_per_m2": -0.37, "asymmetry": 0.0}, "V": {"Vzz_1e21_V_per_m2": 1.59, "asymmetry": 0.0, "isotope": "51V", "quadrupole_coupling_size_MHz": 2.0, "highest_NQR_line_MHz": 0.428}, "B": {"Vzz_1e21_V_per_m2": -0.75, "asymmetry": 0.58, "Vzz_axis": "at right angles to c (towards a neighbouring B)", "isotope": "11B", "quadrupole_coupling_size_MHz": 0.741, "highest_NQR_line_MHz": 0.391}}}, "structure": {"cell": {"a": 5.329, "c": 3.423}, "sites": [["Y", "1a", 0, 0, 0], ["V", "2c", "1/3", "2/3", 0], ["B", "6k", 0.3418, 0, 0.5]], "relaxed_in": "r²SCAN", "starting_structure": "a guess, made by putting other elements into a known structure and scaling its cell"}, "ground_state": {"method": "r²SCAN", "program": "dft", "energy_above_hull_meV_per_atom": 172, "magnetic_order": "antiferromagnetic"}, "notes_on_the_results": {"notes": ["By Löwdin's projections, B's p orbital along the axis of Vzz holds 0.90 electrons, and the two across it 0.87 each on average. These counts move charge from anions to cations, so they compare only between sites with like neighbours, and to about 0.03 electron. In our tests an imbalance of under 0.2 electron followed the gradient poorly.", "At Y and V, a coarser mesh of k-points may change the gradient by up to a quarter, or by 0.04 × 10²¹ V/m² where it is small.", "The remaining notes are on the crystal's structure and ground state.", "Only some starts reach its moments, and DFT often gives such a metal moments that the real one lacks, so this one's may not be real."]}, "run_times": {"this_property": ["r²SCAN single point with electric field gradients, 2 runs (18 atoms, spin-polarised): 15 s (800 k-points) and 21 s (1,440 k-points) on 16 vCPUs (AMD EPYC).", "r²SCAN single point (18 atoms, 648 k-points, spin-polarised): 15 s on 16 vCPUs (AMD EPYC).", "Together these used 14 vCPU-minutes."]}}